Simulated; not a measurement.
{"formula": "Hf3Mn2Au", "space_group": "P4/mmm", "property": "magnetic ordering temperature, exchange couplings and magnons", "method": {"name": "r²SCAN linear response, with a classical Monte Carlo", "program": "The DFT code and UppASD 6.0.2"}, "notes": ["The spins are turned slightly, with all the electrons free to relax, and the energy is mapped on E = −Σ J e·e over pairs of unit vectors, so a positive J favours parallel spins.", "The Curie–Weiss temperature is much rougher than an ordering temperature, and can have the wrong sign where couplings compete.", "A coupling's neighbours are the number of such pairs that an atom of its first site has, on average.", "An element's sites are numbered as they come in the structure.", "The values leave out spin–orbit coupling.", "The remaining notes are on the crystal's structure and ground state.", "r²SCAN can give a metal moments that are too large, or that the real one lacks, and can choose the wrong order.", "r²SCAN's large moments on Mn made several metals' volumes over 5% too large in our tests."], "caution": "Some of these results are doubtful; see the notes after them.", "values": {"neel_temperature_K": 1040, "mean_field_temperature_K": 1420, "curie_weiss_temperature_K": 1310, "model_keeps_the_order": true, "magnon_bandwidth_meV": 549, "fastest_magnon_speed_km_per_s": null, "slowest_magnon_speed_km_per_s": null, "mean_spins_with_what_they_induce_μB": {"Mn": 2.07}, "chief_couplings": [{"pair": "Mn–Mn", "distance_Å": 3.24, "neighbours": 4, "spins": "parallel", "J_meV": 62.9}, {"pair": "Mn–Mn", "distance_Å": 3.36, "neighbours": 1, "spins": "parallel", "J_meV": 42.2}, {"pair": "Mn–Mn", "distance_Å": 4.59, "neighbours": 4, "spins": "parallel", "J_meV": 2.5}, {"pair": "Mn–Mn", "distance_Å": 4.67, "neighbours": 4, "spins": "parallel", "J_meV": 4.1}, {"pair": "Mn–Mn", "distance_Å": 5.69, "neighbours": 4, "spins": "parallel", "J_meV": -5.6}, {"pair": "Mn–Mn", "distance_Å": 6.49, "neighbours": 4, "spins": "parallel", "J_meV": 14.0}, {"pair": "Mn–Mn", "distance_Å": 7.01, "neighbours": 1, "spins": "opposed", "J_meV": -5.5}]}, "structure": {"cell": {"a": 3.243, "c": 10.38}, "sites": [["Hf", "1a", 0, 0, 0], ["Hf", "2g", 0, 0, 0.3214], ["Mn", "2h", 0.5, 0.5, 0.1621], ["Au", "1d", 0.5, 0.5, 0.5]], "relaxed_in": "r²SCAN", "starting_structure": "a calculated one from the Alexandria database"}, "ground_state": {"method": "r²SCAN", "program": "dft", "energy_above_hull_meV_per_atom": 130, "magnetic_order": "antiferromagnetic"}, "notes_on_the_results": {"notes": ["In this calculation it is a metal. The moments on Hf1 (0.73 μB) and Hf2 (0.54 μB) count as induced, and not as spins. Induced moments are by Hirshfeld's partitioning.", "All of one atom's couplings add up to: Mn +368 meV. In such a sum each counts as positive where it favours this order. The model fades them out between 12 and 24 Å, and each sum is of the faded ones, though the chief couplings are given whole. In the model, parallel spins lie 14 meV per spin above this order, with the structure held.", "In the model this order is stable against every small turn, so no spiral, canting or other order lies lower.", "The magnons are from linear spin-wave theory without anisotropy. The higher magnons would be broadened by the electrons' spin flips.", "The response is on a k-mesh of 675 points, with a smearing of 0.1 eV.", "A metal's distant couplings converge slowly. In our test on 142 metals of up to 16 atoms, by the force theorem, a k-mesh 1.5 times as fine, with the couplings faded out by 36 Å, changed the mean-field temperature by a median 1%. It changed those stiffnesses and magnon speeds that we would give as values by a median 3%, and one in ten by over 14%, and it reversed the order's stability against small turns in 9 of the metals.", "With all its spins parallel, the crystal lies 6.4 meV per spin above this order in r²SCAN, which is far less than in the model. The long magnons' speed rests on that energy, so the model's, 17 to 28 km/s, isn't given as a value."]}, "run_times": {"this_property": ["r²SCAN single point (12 atoms, 72 k-points, spin-polarised, light settings): 12 s on 4 vCPUs (AMD EPYC).", "r²SCAN single point with exchange couplings (12 atoms, 675 k-points, spin-polarised): 17 min on 16 vCPUs (Intel Xeon).", "UppASD, classical Heisenberg Monte Carlo temperature scan with the model's ground state and spin waves (4 spins and 2,144 couplings per cell, supercells of some thousands of spins): 23 min on 2 vCPUs (AMD EPYC).", "Together these used 5.3 vCPU-hours."]}}